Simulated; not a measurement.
{"formula": "CaAu2(SO4)4", "space_group": "C2/m", "property": "Seebeck coefficient against doping and temperature", "of": {"carriers": "holes"}, "method": {"name": "Boltzmann equation at a constant relaxation time, on r²SCAN's bands with spin–orbit coupling", "program": "The DFT code and BoltzTraP2 26.3.1", "known_error": "In our only tests with gaps over 1 eV in r²SCAN, on three oxides and TiCoSb, whose gaps reach 2.2 eV, it fell short of all 14 measured coefficients, typically by a third. Our checks add no k-points between the lines that a note describes, so a value can occasionally be off by several times what they show, above all where many bands cross near an edge, as in a supercell."}, "notes": ["Each mass is that of one parabolic band with as many holes and the same conductivity or Seebeck coefficient.", "While one sign of carrier conducts, the coefficient depends on how the relaxation time changes with energy, and not on its length. The second set of values has scattering in proportion to the density of states, which in doped crystals missed measurements by more, nearly always falling short, and sometimes had the wrong sign.", "Doping only moves the Fermi level in the static crystal's bands, which is crude at 10²¹ per cm³. Phonon drag and polarons are left out, and whether the crystal can be so doped or so heated isn't calculated.", "The remaining notes are on the crystal's structure and ground state.", "In our tests on compounds of Rh, Ir, Pd, Pt or Au with oxygen or a halogen, the gap in r²SCAN was typically 30 to 50% narrower than HSE06's, which may itself be too wide."], "caution": "Some of these results are doubtful; see the notes after them.", "structure": {"cell": {"a": 9.098, "b": 8.933, "c": 8.687, "beta": 110.86}, "sites": [["Ca", "2a", 0, 0, 0], ["Au", "2c", 0, 0, 0.5], ["Au", "2d", 0, 0.5, 0.5], ["S", "8j", 0.1634, 0.2493, 0.7411], ["O", "8j", 0.0168, 0.3479, 0.674], ["O", "8j", 0.1378, 0.1576, 0.8654], ["O", "8j", 0.1691, 0.1527, 0.5972], ["O", "8j", 0.1956, 0.1615, 0.2105]], "relaxed_in": "r²SCAN", "starting_structure": "a guess, made by putting other elements into another crystal's structure, and relaxing or resizing it with learned potentials"}, "values": {"net_doping_per_cm3": [1e+18, 1e+19, 1e+20, 1e+21], "seebeck_coefficient_microvolt_per_K": {"300 K": [768, 570, 371, 165], "600 K": [799, 601, 402, 200], "900 K": [820, 621, 423, 222]}, "seebeck_coefficient_with_scattering_by_density_of_states_microvolt_per_K": {"300 K": [775, 577, 378, 177], "600 K": [822, 624, 425, 226], "900 K": [841, 643, 444, 244]}, "seebeck_coefficient_by_axis_microvolt_per_K": {"best conducting": {"300 K": [773, 574, 375, 170], "600 K": [803, 604, 406, 204], "900 K": [822, 624, 425, 224]}, "second": {"300 K": [721, 522, 323, 117], "600 K": [760, 562, 363, 169], "900 K": [807, 608, 410, 214]}, "third": {"300 K": [759, 561, 361, 147], "600 K": [770, 572, 371, 155], "900 K": [774, 575, 376, 168]}}, "conductivity_over_relaxation_time_1e18_per_ohm_m_s": {"300 K": [0.0023, 0.023, 0.22, 2.1], "600 K": [0.0017, 0.017, 0.17, 1.6], "900 K": [0.0014, 0.014, 0.14, 1.3]}, "conductivity_over_relaxation_time_by_axis_1e18_per_ohm_m_s": {"best conducting": {"300 K": [0.0059, 0.059, 0.59, 5.7], "600 K": [0.0046, 0.046, 0.46, 4.3], "900 K": [0.0039, 0.039, 0.39, 3.7]}, "second": {"300 K": [0.00051, 0.0051, 0.05, 0.4], "600 K": [0.00027, 0.0027, 0.027, 0.23], "900 K": [0.0002, 0.002, 0.019, 0.18]}, "third": {"300 K": [0.00033, 0.0033, 0.033, 0.3], "600 K": [0.00022, 0.0022, 0.021, 0.18], "900 K": [0.00015, 0.0015, 0.015, 0.13]}}, "fermi_level_below_the_valence_band_top_eV": {"300 K": [-0.18, -0.13, -0.06, 0.0], "600 K": [-0.41, -0.29, -0.17, -0.04], "900 K": [-0.63, -0.46, -0.28, -0.09]}, "conductivity_mass_in_electron_masses": {"300 K": [12, 12, 13, 13], "600 K": [17, 17, 17, 18], "900 K": [20, 20, 20, 21]}, "seebeck_mass_in_electron_masses": {"300 K": [8.4, 8.4, 8.3, 7.0], "600 K": [5.3, 5.3, 5.3, 4.8], "900 K": [4.2, 4.2, 4.1, 3.9]}, "highest_power_factor_over_relaxation_time_1e10_W_per_m_K2_s": {"300 K": 6.0, "600 K": 6.3, "900 K": 6.5}, "doping_at_that_power_factor_per_cm3": {"300 K": 7e+20, "600 K": 1e+21, "900 K": 1e+21}, "seebeck_coefficient_at_that_power_factor_microvolt_per_K": {"300 K": 197, "600 K": 200, "900 K": 222}, "gap_of_these_bands_eV": 2.37}, "ground_state": {"method": "r²SCAN", "program": "dft", "energy_above_hull_meV_per_atom": 0, "magnetic_order": "none"}, "notes_on_the_results": {"notes": ["The holes are so heavy that they may hop rather than move in bands, which the calculation assumes.", "The bands have a gap of 2.37 eV, against a gap of 2.32 eV without spin–orbit coupling.", "Within 0.3 eV of their top, the valence bands have maxima at Γ (one valley) and at the zone-boundary point k = (0.5, 0.5, −0.5) (one valley, 0.14 eV lower). Here k is in the reciprocal axes of the conventional cell. Valleys with a barrier of under 15 meV between them count as one. Where two bands cross, the interpolation can make the crossing look like a valley.", "The sums count the calculated bands' states within 1.2 eV of the band edges, with BoltzTraP2's limit on the Fermi function's argument (fd._FD_XMAX) set to 60. For the second set, our script finds the mean squared velocity at each energy in bins of 0.005 meV, on up to eight randomly shifted k-meshes.", "BoltzTraP2 interpolated the bands from 172 k-points that symmetry leaves distinct, and misses further points near the edges by about 1 meV. The crystal's lattice planes lie up to 8.1 Å apart, so each k-point near a band edge was put on a line of 12 across the zone, at right angles to those planes. As a check, the sums were repeated with lines of half as many, and with a Fourier series that is smoother from one line to the next, each time with other random shifts. That changes the given tables of Seebeck coefficients and conductivities by 1% or less, with a coefficient's size taken as at least 86 μV/K and at most 500.", "The values without an axis are for grains of all orientations side by side. In so low a symmetry the axes are the conductivity's principal ones, which are found anew at each doping and temperature. It can conduct under 5% as well along the second and along the third as it does at best, so the coefficient there is of little use.", "The highest power factor is sought among the dopings of 10¹⁷ to 10²¹ per cm³ that give the coefficient the carriers' own sign, and leave the Fermi level within 0.5 eV of the gap. At 600 and 900 K it is still rising at one of those limits."]}, "run_times": {"this_property": ["r²SCAN+SOC single point with band energies, 2 runs (23 atoms, 32 k-points): 33 s (bands at 40 k-points) and 37 s (bands at 44 k-points) on 16 vCPUs (AMD EPYC).", "r²SCAN+SOC single point with band energies (23 atoms, 32 k-points, bands at 134 k-points): 2.4 min on 16 vCPUs (Intel Xeon).", "BoltzTraP2, band interpolation and Boltzmann transport, 3 runs (23 atoms, 14 bands): from 10 s to 11 s (both of those: 172 irreducible k-points) on 4 vCPUs (AMD EPYC), summing to 32 s.", "BoltzTraP2, band interpolation and search for valleys (23 atoms, 14 bands, 44 irreducible k-points): 2 s on 4 vCPUs (AMD EPYC).", "Together these used 59 vCPU-minutes."]}}